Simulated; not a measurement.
{"formula": "LiCaCrF6", "space_group": "P312", "property": "band gap", "method": {"name": "HSE06, without phonons or spin–orbit coupling", "program": "dft", "known_error": "In our tests on 44 magnetic insulators of 3d metals, HSE06 missed the measured gap, mostly an edge of absorption, by 0.7 eV on average, and was usually too wide."}, "notes": ["The least direct gap is taken within one spin.", "HSE06's band edges were sought on its k-mesh, at points where the ground state's bands lie at or near their edges, and where its own levels pointed to a narrower gap. So a place that symmetry doesn't fix is usually taken from those bands, and is only rough.", "Excitations within a partly filled d shell can absorb light far below this gap.", "Coordinates of k are in the reciprocal axes of the conventional cell.", "The remaining notes are on the crystal's structure and ground state.", "r²SCAN+U can choose the wrong magnetic order, or give one to a crystal that really has none."], "caution": "The crystal's structure or ground state is in some doubt; see the notes after the results.", "values": {"band_gap_eV": 5.98, "gap_type": "indirect, but nearly direct", "valence_top_at": "L", "conduction_bottom_at": "near k = (0.64, −0.31, 0.27)", "least_direct_gap_eV": 6.0, "least_direct_gap_at": "L", "sizes_of_the_largest_moments_within_atomic_spheres_μB": {"Cr": 2.43}}, "structure": {"cell": {"a": 5.082, "c": 4.899}, "sites": [["Li", "1a", 0, 0, 0], ["Ca", "1d", "1/3", "2/3", 0.5], ["Cr", "1e", "2/3", "1/3", 0], ["F", "6l", 0.3478, 0.0298, 0.2191]], "relaxed_in": "r²SCAN+U (U = 1 eV on Cr)", "starting_structure": "a calculated one from the Alexandria database"}, "ground_state": {"method": "r²SCAN+U", "program": "dft", "energy_above_hull_meV_per_atom": 0, "band_gap_eV": 4.21, "magnetic_order": "ferromagnetic", "kind_of_order_is_decided_in_this_method": false}, "notes_on_the_results": {"notes": ["Both edges belong to the majority spin.", "The remaining notes are on the crystal's structure and ground state.", "The magnetic order is undecided, since the lowest states are too close to rank with confidence.", "The gap depends on the order: in r²SCAN+U and on the same k-points, another state, with opposed spins and no net moment, has a gap that is 0.11 eV wider."]}, "run_times": {"this_property": ["HSE06 single point with band energies (9 atoms, 4×4×4 k-mesh, bands at 2 k-points, spin-polarised): 40 s on 16 vCPUs (Intel Xeon)."]}}